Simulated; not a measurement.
{"step": "CH3CH2CH2C* → CH3CH2CHC* + H*", "face": "RuAl(110)", "about": "Part of a network of reactions for the thermal atomic layer deposition of RuAl on itself. The slab was cut from the crystal at rev-vdW-DF2's lattice (a = 2.993 Å), and is 6.3 Å thick, with its lowest 50% of atoms held and Al and Ru outermost. In rev-vdW-DF2 its surface energy is 42% above that of the lowest face that was tried, (100), at chemical potentials midway between those of the film's equilibria with its two neighbouring solids. In rev-vdW-DF2's tests of this slab with Cl, CO and an adatom, a finer k-mesh than the energies' moved an energy of adsorption by up to 0.007 eV (0.4%), a wider cell (where the site was the same) by 0.01 eV (0.6%), and more held layers by 0.05 eV (2.7%), where the percentages are of those energies' mean size. The clean slab has no moment in rev-vdW-DF2, but r²SCAN+rVV10 has a magnetic state that is 1 meV an atom lower, which isn't used.", "method": "Plane-wave PAW DFT in our DFT code. rev-vdW-DF2 made the structures and vibrations, from starts that learned potentials proposed, and r²SCAN+rVV10, optB88-vdW and RPBE are single points on those structures. optB88-vdW is close kin to rev-vdW-DF2, so their agreement shows little, and RPBE has no dispersion, so it binds large fragments too weakly. A star marks what is adsorbed. Each fragment is alone in its cell on a clean face, where a film that grows is crowded and rough. Energies are electronic, with no zero-point energy unless they say so. The slab is Al32Ru32, with its lowest 32 atoms held, in a cell of 1.01 nm² by 25 Å, with a dipole correction. Its k-mesh is 2×2 shifted for structures and 3×3 for energies, which are extrapolated from a Gaussian smearing of 0.2 eV. Each energy had a search for lower electronic states. rev-vdW-DF2's also tested for a magnet, and the other methods have spin only where it found one. Wavenumbers are with the slab held still, so by the reduced mass the stretch of a bond to one of its atoms is too low, by up to about half where that atom is much the lighter. Reactants and products are each at their lowest found, and apart, from runs that aren't among those timed here. Atoms count as bonded within 1.22 times the sum of their covalent radii plus 0.1 Å, and hollows of different stacking aren't told apart.", "search": "The learned potential PET-MAD began 18 scans and 40 guesses with the bonds half made, and refined the lowest, which it also tried at 24 other places. Another learned potential climbed from 32 copies of the lowest tops. DFT tried 4 of the lowest paths, and a lower one may exist. Moves between sites and conformers are taken to be faster than the step. One calculator jumped between all these structures, which is the likely cause of any warning on its trajectory's energy.", "known_errors": ["Against 15 barriers of small molecules on Ru, Rh, Ir and NiAl, derived from measurements (three are those of functionals that match molecular beams, one of them RPBE), the mean absolute error was 0.41 eV (46% of the mean size) in rev-vdW-DF2, 0.50 (55%) in r²SCAN+rVV10, 0.35 (39%) in optB88-vdW and 0.16 (18%) in RPBE. On average rev-vdW-DF2 put the 7 from the gas 0.56 eV (77%) too low, the 5 splittings on the surface 0.29 eV (31%) too low and the 3 recombinations 0.28 eV (22%) too high. In rev-vdW-DF2, 29 differences between them of over 0.2 eV (0.87 on average) were 58% off, and 86% had the right sign. So rev-vdW-DF2 missed our pass mark (0.2 eV and 25%, with differences under 50% off and 85% right in sign). RPBE met it. Trends between faces are barely tested. No measured case had a halogen, a precursor or a large ligand, or was on Mo or a silicide.", "A random 162 steps were searched again on PET-MAD alone, about three times as hard and from another seed. In rev-vdW-DF2 its top was over 0.1 eV lower (about 14% of a typical barrier) in 24, and that much higher in 11. Only 10 of the lower ones were converged saddles that lead to the products, and those were at most 0.5 eV lower.", "As a test of the program alone, VASP made r²SCAN+rVV10 single points on the same structures for 1099 steps of smaller fragments without spin. Its barriers differed from our DFT code's by a mean 0.004 eV (0.6% of their mean size), and by at most 0.03."], "outcome": "The top is a saddle that was converged on DFT's forces, with a negative curvature along its mode. DFT relaxations from its two sides gave the structures before and after it. Those could stop at 0.05 eV/Å, so either may be a shelf and no true minimum.", "top_above_the_reactants_eV": {"rev-vdW-DF2": 0.51, "r²SCAN+rVV10": 0.52, "optB88-vdW": 0.6, "RPBE": 0.59, "range": "0.09 eV, 16% of their mean size (0.09 eV without RPBE)"}, "reaction_energy_eV": {"rev-vdW-DF2": 0.0, "r²SCAN+rVV10": -0.04, "optB88-vdW": 0.07, "RPBE": 0.09, "range": "0.13 eV, of values near zero (0.11 eV without RPBE)", "signs": "differ"}, "rates": {"about": "By transition-state theory, at kT/h over the highest in free energy of the top and the two sides, with no tunnelling, diffusion or count of equivalent paths. Where two fragments meet, a constant is per site, and is to be multiplied by both coverages. The adsorbate's atoms vibrate harmonically on a rigid slab, with imaginary modes and those under 50 cm⁻¹ raised to that, which understates the entropy of what is loosely bound.", "°C": [200, 300, 400], "forward": {"rev-vdW-DF2_zero_point_change_to_the_top_eV": -0.15, "rev-vdW-DF2_prefactor_over_the_top_at_300_°C_per_s": "9.0e+12", "log10_rate_constant_per_s": {"rev-vdW-DF2": [9.0, 9.7, 10.3], "r²SCAN+rVV10": [8.9, 9.6, 10.2], "optB88-vdW": [8.1, 9.0, 9.6], "RPBE": [8.2, 9.1, 9.7], "range": [0.9, 0.7, 0.7], "range_without_RPBE": [0.9, 0.7, 0.7]}}, "backward": {"rev-vdW-DF2_zero_point_change_to_the_top_eV": 0.0, "rev-vdW-DF2_prefactor_over_the_top_at_300_°C_per_s": "1.1e+13", "log10_rate_constant_per_s": {"rev-vdW-DF2": [7.5, 8.5, 9.2], "r²SCAN+rVV10": [7.0, 8.1, 8.8], "optB88-vdW": [7.4, 8.4, 9.1], "RPBE": [7.7, 8.7, 9.4], "range": [0.7, 0.6, 0.6], "range_without_RPBE": [0.5, 0.4, 0.4]}}}, "in_rev-vdW-DF2": {"apart": {"CH3CH2CH2C*": "C to 2 Al and 2 Ru", "CH3CH2CHC*": "C to 2 Al and 2 Ru; C to 1 Ru", "H*": "H to 2 Ru"}, "along_the_path": {"before": {"eV_against_the_top_on_the_structures_mesh": -0.49, "parting_C2–H4_Å": 1.11, "bonded": "C to 2 Al and 2 Ru"}, "top": {"eV_against_the_top_on_the_structures_mesh": 0.0, "parting_C2–H4_Å": 1.64, "bonded": "C to 1 Al and 2 Ru; C to 1 Ru; H to 1 Ru"}, "after": {"eV_against_the_top_on_the_structures_mesh": -0.47, "parting_C2–H4_Å": 2.65, "bonded": "C to 1 Al and 2 Ru; C to 1 Ru; H to 2 Ru"}}, "at_the_top": {"bonds_to_the_slab_Å": {"C1–Ru(s)": [1.88, 2.02], "C1–Al(s)": [2.48], "C2–Ru(s)": [2.3], "H4–Ru(s)": [1.68]}, "own_bonds_Å": {"C1–C2": 1.42, "C2–C5": 1.52, "C5–C8": 1.52}, "bader_charge_e": -0.66, "bader_charges_e": {"C1": -0.69, "C2": -0.04, "C5": 0.06, "C8": 0.03}, "work_function_eV": {"clean": 4.91, "with_it": 4.29}, "d_band_centre_of_the_bonded_atoms_when_clean_eV": -0.83, "largest_move_of_a_slab_atom_Å": 0.19, "wavenumbers_cm-1": "786i 44 55 81 171 235 240 325 374 482 527 574 766 867 974 1015 1055 1075 1209 1241 1290 1338 1364 1410 1442 1444 1797 2905 2933 2938 2970 2994 3016", "structure_Å": "C1 0.00 0.00 1.32; C2 -0.53 -0.82 2.35; H3 -1.42 -0.42 2.86; H4 -1.40 -2.01 1.62; C5 0.38 -1.61 3.27; H6 0.72 -0.91 4.05; H7 1.27 -1.94 2.72; C8 -0.31 -2.82 3.92; H9 -0.59 -3.56 3.16; H10 0.37 -3.31 4.64; H11 -1.22 -2.52 4.46; Al(s) -1.76 1.12 -0.02; Ru(s) 0.88 1.11 0.07; Ru(s) -0.88 -1.40 0.15"}}, "run_times": ["a search for a fragment's poses with the learned potential PET-MAD (75 atoms): 470 s on 16 vCPUs (Intel Xeon).", "a search for a step's saddles with the learned potential PET-MAD (75 atoms): 464 s on 16 vCPUs (Intel Xeon).", "rev-vdW-DF2 search for a saddle and its ends in our DFT code, with the learned potential PET-MAD choosing the steps, 2 runs (75 atoms): 654 to 873 s each on 16 vCPUs (AMD EPYC, Intel Xeon).", "rev-vdW-DF2 relaxation of a slab in our DFT code (64 atoms): 22 s on 16 vCPUs (AMD EPYC).", "rev-vdW-DF2 single point on a slab in our DFT code, with a search for lower electronic states, 3 runs (64 to 75 atoms): 15 to 615 s each on 16 vCPUs (AMD EPYC, Intel Xeon).", "r²SCAN+rVV10 single point on a slab in our DFT code, with a search for lower electronic states, 2 runs (64 to 75 atoms): 127 to 202 s each on 16 vCPUs (AMD EPYC, Intel Xeon).", "optB88-vdW single point on a slab in our DFT code, with a search for lower electronic states, 2 runs (64 to 75 atoms): 29 to 66 s each on 16 vCPUs (AMD EPYC, Intel Xeon).", "RPBE single point on a slab in our DFT code, with a search for lower electronic states, 2 runs (64 to 75 atoms): 24 to 92 s each on 16 vCPUs (AMD EPYC, Intel Xeon).", "searches for saddles and their ends with a learned potential, and not DFT (75 atoms): 31 s on one shared H100.", "rev-vdW-DF2 force constants of an adsorbate by finite differences in our DFT code, 2 runs (75 atoms): 337 to 790 s each on 16 vCPUs (AMD EPYC, Intel Xeon)."]}